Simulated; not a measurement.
{"formula": "BaCeCl5", "space_group": "C2/c", "property": "magnetic ground state among collinear orders", "method": {"name": "r²SCAN+U (U = 1 eV on Ce)", "program": "dft", "known_error": "On oxides and halides of Ce and uranium we have tested it on only two measured magnets, which are too few to give its error."}, "notes": ["The moments are spins alone, and a site's is that within a sphere whose radius is about 0.4 of its atom's shortest bond.", "The electrons with a U may settle in several states, and this is the lowest that a search found in this cell. The moment on Ce is the spin alone, without the orbital moment, which opposes the spin and is usually larger.", "In our tests on UO₂, CeO₂ and CeF₃, the gap in r²SCAN+U was about 1 to 3 eV too narrow (against the measured gaps in Chen and Kaltsoyannis, J. Phys. Chem. C 126, 11426, 2022; Lukens et al., Chemical Science, 2023; and Itoh et al., Journal of Luminescence, 2009)."], "caution": "Some of these results are doubtful; see the notes after them.", "values": {"magnetic_order": "ferromagnetic", "kind_of_order_is_decided_in_this_method": false, "net_moment_μB_per_formula_unit": 1.0, "magnetisation_T": 0.061, "site_moments_μB": {"Ce": 0.99}}, "structure": {"cell": {"a": 5.579, "b": 19.679, "c": 6.993, "beta": 93.09}, "sites": [["Ba", "4e", 0, 0.1742, 0.25], ["Ce", "4e", 0, 0.4221, 0.25], ["Cl", "4e", 0, 0.8706, 0.25], ["Cl", "8f", 0.0068, 0.3087, 0.9942], ["Cl", "8f", 0.2462, 0.4649, 0.6025]], "relaxed_in": "r²SCAN+U (U = 1 eV on Ce)", "starting_structure": "a calculated one, made by putting other elements into a structure from the Materials Project or the Crystallography Open Database and relaxing it with the learned potential PET-OMat"}, "ground_state": {"method": "r²SCAN+U", "program": "dft", "energy_above_hull_meV_per_atom": 3}, "notes_on_the_results": {"notes": ["The lowest orders that were compared lie within 1 meV per magnetic atom of each other, so in this method the crystal would order only below about 10 K, if at all, unless other pairs of spins couple more strongly.", "The magnetic order is undecided, since the lowest states are too close to rank with confidence. One of them has opposed spins and no net moment, and the values are for another. The pairs that Cl bridges at over 140° are Ce–Cl–Ce at 5.58 Å (140°).", "This is the lowest state found from ten collinear starts. With the full k-points, and relaxed only where that promised a gain, the best other state, in which the share of Ce–Ce pairs that are opposed is all at 4.65 Å, none at 5.58 Å and all at 8.05 Å, lies within 0.1 meV per Ce of it. The gap depends on the order: in r²SCAN+U and on the same k-points, another state, with opposed spins and no net moment, has a gap that is 0.06 eV wider."]}}